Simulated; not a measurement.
{"formula": "ZnPtSbO6", "space_group": "P-31c", "property": "Bader charges", "method": {"name": "r²SCAN, with Bader's analysis of the density", "program": "our DFT code", "known_error": "In our tests on over 100 crystals, our DFT code's and VASP's mean charges of an element differed by 0.01 e in the median, and by about 0.3 e at most, in perchlorates, where our DFT code's match a calculation with all the electrons."}, "notes": ["A Bader charge is not an oxidation state: in a salt it's usually smaller, and in an alloy it also counts how the atoms share the space.", "Our own script averages the atoms' charges, and gives any maximum of the density on a bond between two like atoms of a non-metal or metalloid to those atoms.", "Electrons between the atoms, as in an electride, count as an atom's unless the density has a maximum there.", "The values leave out spin–orbit coupling.", "The remaining notes are on the crystal's structure and ground state.", "Without a U, r²SCAN can turn an insulating oxide or halide with moments into a metal.", "r²SCAN can give a metal moments that are too large, or that the real one lacks, and can choose the wrong order."], "caution": "The crystal's structure or ground state is in some doubt; see the notes after the results.", "structure": {"cell": {"a": 5.179, "c": 8.751}, "sites": [["Zn", "2b", 0, 0, 0], ["Pt", "2c", "1/3", "2/3", 0.25], ["Sb", "2d", "2/3", "1/3", 0.25], ["O", "12i", 0.0022, 0.3493, 0.1299]], "relaxed_in": "r²SCAN", "starting_structure": "a calculated one from the Alexandria database"}, "values": {"mean_charges_e": {"Zn": 1.46, "Pt": 1.78, "Sb": 3.01, "O": -1.04}, "mean_basin_volumes_Å3": {"Zn": 9.2, "Pt": 11.8, "Sb": 9.2, "O": 11.9}}, "ground_state": {"method": "r²SCAN", "program": "our DFT code", "energy_above_hull_meV_per_atom": 104, "magnetic_order": "ferromagnetic"}, "notes_on_the_results": {"notes": ["The remaining notes are on the crystal's structure and ground state.", "The Pt ions lie on a symmetry axis and, by a rough count from the net moment, may have their d level partly filled. Uniform strains that split it led to no clearly lower state, but no run started from a Jahn–Teller distortion that alternates from ion to ion. So r²SCAN could have missed a gap that needs such a distortion, or an order of the orbitals or charges.", "Spin–orbit coupling takes the ground state's density of states at the Fermi level from 0.34 to 0.55 per eV per atom. So large a change may come from a sharp peak, and is then unreliable.", "Spin–orbit coupling takes the ground state's largest spin moment from 0.24 to 0.13 μB."]}, "run_times": {"this_property": ["Our DFT code, r²SCAN single point with Bader charges (18 atoms, 600 k-points, spin-polarised): 32 s on 16 vCPUs (AMD EPYC)."]}}